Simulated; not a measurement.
{"formula": "Pb4Zr3TiO12", "space_group": "P1", "property": "Seebeck coefficient against doping and temperature", "of": {"carriers": "holes"}, "method": {"name": "Boltzmann equation at a constant relaxation time, on r²SCAN's bands with spin–orbit coupling", "program": "The DFT code and BoltzTraP2 26.3.1", "known_error": "In our only tests with gaps over 1 eV in r²SCAN, on three oxides and TiCoSb, whose gaps reach 2.2 eV, it fell short of all 14 measured coefficients, typically by a third. Our checks add no k-points between the lines that a note describes, so a value can occasionally be off by several times what they show, above all where many bands cross near an edge, as in a supercell."}, "notes": ["Each mass is that of one parabolic band with as many holes and the same conductivity or Seebeck coefficient.", "The values without an axis are for grains of all orientations side by side. In so low a symmetry the axes are the conductivity's principal ones, which are found anew at each doping and temperature.", "While one sign of carrier conducts, the coefficient depends on how the relaxation time changes with energy, and not on its length. The second set of values has scattering in proportion to the density of states, which in doped crystals missed measurements by more, nearly always falling short, and sometimes had the wrong sign.", "The highest power factor is sought among the dopings of 10¹⁷ to 10²¹ per cm³ that give the coefficient the carriers' own sign, and leave the Fermi level within 0.5 eV of the gap.", "Doping only moves the Fermi level in the static crystal's bands, which is crude at 10²¹ per cm³. Phonon drag and polarons are left out, and whether the crystal can be so doped or so heated isn't calculated.", "The remaining notes are on the crystal's structure and ground state.", "In a wide-gap oxide of Ti, V, Nb, Ta, Mo or W, the gap in r²SCAN is typically 0 to 15% below the measured edge of absorption, by our tests.", "With spin–orbit coupling a gap in r²SCAN is usually too narrow, so it needn't be nearer the real one than the gap without."], "structure": {"cell": {"a": 5.81, "b": 5.876, "c": 10.075, "alpha": 73.4, "beta": 90.15, "gamma": 60.12}, "sites": [["Pb", "1a", 0, 0, 0], ["Pb", "1a", 0.2376, 0.5019, 0.7444], ["Pb", "1a", 0.4798, 0.0087, 0.476], ["Pb", "1a", 0.7277, 0.5178, 0.2364], ["Zr", "1a", 0.1369, 0.6946, 0.3721], ["Zr", "1a", 0.6442, 0.6903, 0.8777], ["Zr", "1a", 0.892, 0.1885, 0.6255], ["Ti", "1a", 0.3901, 0.1994, 0.1219], ["O", "1a", 0.0122, 0.8871, 0.5159], ["O", "1a", 0.0321, 0.3847, 0.0228], ["O", "1a", 0.0361, 0.3901, 0.4848], ["O", "1a", 0.2971, 0.8864, 0.7402], ["O", "1a", 0.3059, 0.9024, 0.2602], ["O", "1a", 0.3111, 0.3876, 0.2541], ["O", "1a", 0.5038, 0.9061, 0.0148], ["O", "1a", 0.5144, 0.39, 0.5116], ["O", "1a", 0.5263, 0.3901, -0.0004], ["O", "1a", 0.7748, 0.9036, 0.2382], ["O", "1a", 0.8227, 0.8853, 0.7706], ["O", "1a", 0.82, 0.3858, 0.7708]], "relaxed_in": "r²SCAN", "starting_structure": "a calculated one from the Materials Project"}, "values": {"net_doping_per_cm3": [1e+18, 1e+19, 1e+20, 1e+21], "seebeck_coefficient_microvolt_per_K": {"300 K": [565, 370, 193, 59], "600 K": [666, 468, 274, 96], "900 K": [711, 513, 316, 126]}, "seebeck_coefficient_with_scattering_by_density_of_states_microvolt_per_K": {"300 K": [467, 272, 115, 27], "600 K": [587, 390, 203, 50], "900 K": [647, 449, 254, 75]}, "seebeck_coefficient_by_axis_microvolt_per_K": {"best conducting": {"300 K": [536, 341, 170, 60], "600 K": [650, 452, 261, 98], "900 K": [705, 507, 311, 128]}, "second": {"300 K": [590, 393, 206, 58], "600 K": [674, 476, 280, 94], "900 K": [714, 516, 318, 126]}, "third": {"300 K": [593, 397, 213, 59], "600 K": [680, 481, 284, 94], "900 K": [717, 518, 320, 124]}}, "conductivity_over_relaxation_time_1e18_per_ohm_m_s": {"300 K": [0.031, 0.31, 3.1, 26], "600 K": [0.027, 0.27, 2.7, 22], "900 K": [0.022, 0.22, 2.2, 18]}, "conductivity_over_relaxation_time_by_axis_1e18_per_ohm_m_s": {"best conducting": {"300 K": [0.045, 0.45, 3.9, 28], "600 K": [0.033, 0.33, 3.1, 24], "900 K": [0.025, 0.25, 2.4, 19]}, "second": {"300 K": [0.026, 0.26, 2.8, 26], "600 K": [0.026, 0.26, 2.6, 22], "900 K": [0.021, 0.21, 2.1, 17]}, "third": {"300 K": [0.023, 0.23, 2.5, 24], "600 K": [0.024, 0.24, 2.4, 21], "900 K": [0.02, 0.2, 2.0, 16]}}, "fermi_level_below_the_valence_band_top_eV": {"300 K": [-0.09, -0.03, 0.04, 0.18], "600 K": [-0.26, -0.14, -0.02, 0.16], "900 K": [-0.46, -0.28, -0.09, 0.12]}, "conductivity_mass_in_electron_masses": {"300 K": [0.9, 0.9, 0.92, 1.1], "600 K": [1.0, 1.0, 1.0, 1.3], "900 K": [1.3, 1.3, 1.3, 1.6]}, "seebeck_mass_in_electron_masses": {"300 K": [1.7, 1.8, 1.9, 2.0], "600 K": [1.9, 1.9, 1.9, 1.7], "900 K": [1.8, 1.8, 1.8, 1.6]}, "highest_power_factor_over_relaxation_time_1e10_W_per_m_K2_s": {"300 K": 13, "600 K": 27, "900 K": 33}, "doping_at_that_power_factor_per_cm3": {"300 K": 3e+20, "600 K": 4e+20, "900 K": 5e+20}, "seebeck_coefficient_at_that_power_factor_microvolt_per_K": {"300 K": 130, "600 K": 167, "900 K": 182}, "gap_of_these_bands_eV": 3.07}, "ground_state": {"method": "r²SCAN", "program": "dft", "energy_above_hull_meV_per_atom": 35, "magnetic_order": "none"}, "notes_on_the_results": {"notes": ["The bands have a gap of 3.07 eV, against a gap of 3.17 eV without spin–orbit coupling.", "Within 0.3 eV of their top, the valence bands have maxima at the zone-boundary point k = (0.5, 0, −0.5) (one valley), at the zone-boundary point k = (0, 0.5, 0) (one valley, 0.04 eV lower) and at the zone-boundary point k = (0.5, 0.5, 0.5) (one valley, 0.05 eV lower). Here k is in the reciprocal axes of the conventional cell. Valleys with a barrier of under 15 meV between them count as one. Where two bands cross, the interpolation can make the crossing look like a valley.", "The sums count the calculated bands' states within 1.2 eV of the band edges, with BoltzTraP2's limit on the Fermi function's argument (fd._FD_XMAX) set to 60. For the second set, our script finds the mean squared velocity at each energy in bins of 0.005 meV, on up to eight randomly shifted k-meshes.", "BoltzTraP2 interpolated the bands from 1,600 k-points that symmetry leaves distinct, and misses further points near the edges by about 1 meV. The crystal's lattice planes lie up to 9.5 Å apart, so each k-point near a band edge was put on a line of 12 across the zone, at right angles to those planes. As a check, the sums were repeated with lines of half as many, and with a Fourier series that is smoother from one line to the next, each time with other random shifts. That changes the given tables of Seebeck coefficients and conductivities by 2% or less, with a coefficient's size taken as at least 86 μV/K and at most 500."]}, "run_times": {"this_property": ["r²SCAN+SOC single point with band energies, 9 runs (20 atoms, 32 k-points): from 1.8 min (bands at 85 k-points) to 9.3 min (bands at 215 k-points) on 16 vCPUs, summing to 38 min.", "BoltzTraP2, band interpolation and Boltzmann transport, 3 runs (20 atoms, 32 bands): from 39 s to 69 s (both of those: 1,600 irreducible k-points) on 4 vCPUs, summing to 2.6 min.", "BoltzTraP2, band interpolation and search for valleys (20 atoms, 32 bands, 532 irreducible k-points): 8 s on 4 vCPUs (AMD EPYC).", "Together these used 10 vCPU-hours."]}}